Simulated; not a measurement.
{"formula": "RbPdPS4", "space_group": "I4/mcm", "property": "Bader charges", "method": {"name": "r²SCAN+rVV10, with Bader's analysis of the density", "program": "our DFT code", "known_error": "In our tests on over 100 crystals, our DFT code's and VASP's mean charges of an element differed by 0.01 e in the median, and by about 0.3 e at most, in perchlorates, where our DFT code's match a calculation with all the electrons."}, "notes": ["A Bader charge is not an oxidation state: in a salt it's usually smaller, and in an alloy it also counts how the atoms share the space.", "Our own script averages the atoms' charges, and gives any maximum of the density on a bond between two like atoms of a non-metal or metalloid to those atoms.", "The remaining notes are on the crystal's structure and ground state.", "The gap in r²SCAN+rVV10 is typically 20 to 30% too narrow, by our tests."], "values": {"mean_charges_e": {"Rb": 0.84, "Pd": 0.39, "P": 1.52, "S": -0.69}, "mean_basin_volumes_Å3": {"Rb": 27.3, "Pd": 23.8, "P": 10.6, "S": 31.1}}, "structure": {"cell": {"a": 8.073, "c": 12.316}, "sites": [["Rb", "4a", 0, 0, 0.25], ["Pd", "4d", 0, 0.5, 0], ["P", "4b", 0, 0.5, 0.25], ["S", "16l", 0.1363, 0.6363, 0.1413]], "relaxed_in": "r²SCAN+rVV10", "starting_structure": "a calculated one, made by putting other elements into a structure from the Materials Project or the Crystallography Open Database and relaxing it with the learned potential PET-OMat"}, "ground_state": {"method": "r²SCAN+rVV10", "program": "our DFT code", "energy_above_hull_meV_per_atom": 0, "magnetic_order": "none"}, "notes_on_the_results": {"notes": ["The basins leave out 7% of the cell, where the density is under 0.001 electrons per bohr³."]}, "run_times": {"this_property": ["Our DFT code, r²SCAN+rVV10 single point with Bader charges (14 atoms, 5×5×5 k-mesh): 35 s on 4 vCPUs (Intel Xeon)."]}}